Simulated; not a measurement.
{"series": "The cleavage of B2 CuBe", "what_changes": "the plane", "about": "These values are gathered from the members' own records, and the series may have further members that aren't given here. A pair of members is compared in the methods that have both. The methods disagree on it if two put it in opposite orders, each by more than any stated margin, and it's otherwise too close to tell if one is within that margin. Signs are counted likewise. A percentage is null where the mean size is within the margin. Agreement between methods doesn't show that they're right.", "quantities": [{"quantity": "the lowest relaxed work of separation, in J/m²", "methods_and_checks": ["The work of separation is the energy to part the crystal at a cut, per unit area, and so is the sum of the two new faces' energies. The rigid one moves the two sides apart with no atom relaxed, and the traction is its slope with the opening. r²SCAN relaxed a member in VASP 6.6.1 (a patched build), and any other functional is a single point on its structures, strained to its own lattice but for HSE06 and r²SCAN+rVV10. The main method missed its check against published measurements, most of them taken from abstracts or at second hand: Griffith's toughness was off by 64% (1.3 MPa√m) at the median of 12 measured planes of metallic crystals, and too low in 9, as plastic flow adds to the real one, and the order was right in 60% of the pairs whose measurements differ by over 30%. The plane of lowest toughness was one that is seen to cleave most readily in 36 of 47 crystals."], "members": [{"member": "(1 0 0)", "r2SCAN": 4.16, "PBEsol": 4.36, "RPBE": 3.44, "r2SCAN+rVV10": 4.64}, {"member": "(1 1 0)", "r2SCAN": 3.89, "PBEsol": 4.04, "RPBE": 3.17, "r2SCAN+rVV10": 4.38}, {"member": "(1 1 1)", "r2SCAN": 4.49, "PBEsol": 4.68, "RPBE": 3.71, "r2SCAN+rVV10": 5.0}, {"member": "(2 1 1)", "r2SCAN": 4.33, "PBEsol": 4.5, "RPBE": 3.54, "r2SCAN+rVV10": 4.82}], "agreement": {"margin": 0.03, "all methods": {"on_each_member's_sign": {"agree": 4, "disagree": 0}, "on_each_pair's_order": {"agree": 6, "disagree": 0}}, "PBEsol against r2SCAN": {"on_each_member's_sign": {"agree": 4, "disagree": 0}, "on_each_pair's_order": {"agree": 6, "disagree": 0}, "mean_difference": 0.177, "mean_absolute_difference_as_percent_of_the_mean_size": 4.2, "mean_absolute_difference_in_changes_between_members_as_percent_of_their_mean_size": 8.6}, "RPBE against r2SCAN": {"on_each_member's_sign": {"agree": 4, "disagree": 0}, "on_each_pair's_order": {"agree": 6, "disagree": 0}, "mean_difference": -0.753, "mean_absolute_difference_as_percent_of_the_mean_size": 17.8, "mean_absolute_difference_in_changes_between_members_as_percent_of_their_mean_size": 13.7}, "r2SCAN+rVV10 against r2SCAN": {"on_each_member's_sign": {"agree": 4, "disagree": 0}, "on_each_pair's_order": {"agree": 6, "disagree": 0}, "mean_difference": 0.492, "mean_absolute_difference_as_percent_of_the_mean_size": 11.7, "mean_absolute_difference_in_changes_between_members_as_percent_of_their_mean_size": 4.6}}}, {"quantity": "the rigid work of separation, in J/m²", "methods_and_checks": ["The work of separation is the energy to part the crystal at a cut, per unit area, and so is the sum of the two new faces' energies. The rigid one moves the two sides apart with no atom relaxed, and the traction is its slope with the opening. r²SCAN relaxed a member in VASP 6.6.1 (a patched build), and any other functional is a single point on its structures, strained to its own lattice but for HSE06 and r²SCAN+rVV10. The main method missed its check against published measurements, most of them taken from abstracts or at second hand: Griffith's toughness was off by 64% (1.3 MPa√m) at the median of 12 measured planes of metallic crystals, and too low in 9, as plastic flow adds to the real one, and the order was right in 60% of the pairs whose measurements differ by over 30%. The plane of lowest toughness was one that is seen to cleave most readily in 36 of 47 crystals."], "members": [{"member": "(1 0 0)", "r2SCAN": 4.35, "PBEsol": 4.51, "RPBE": 3.62, "r2SCAN+rVV10": 4.82}, {"member": "(1 1 0)", "r2SCAN": 3.91, "PBEsol": 4.06, "RPBE": 3.18, "r2SCAN+rVV10": 4.4}, {"member": "(1 1 1)", "r2SCAN": 5.01, "PBEsol": 5.16, "RPBE": 4.17, "r2SCAN+rVV10": 5.5}, {"member": "(2 1 1)", "r2SCAN": 4.73, "PBEsol": 4.88, "RPBE": 3.9, "r2SCAN+rVV10": 5.22}], "agreement": {"margin": 0.03, "all methods": {"on_each_member's_sign": {"agree": 4, "disagree": 0}, "on_each_pair's_order": {"agree": 6, "disagree": 0}}, "PBEsol against r2SCAN": {"on_each_member's_sign": {"agree": 4, "disagree": 0}, "on_each_pair's_order": {"agree": 6, "disagree": 0}, "mean_difference": 0.152, "mean_absolute_difference_as_percent_of_the_mean_size": 3.4, "mean_absolute_difference_in_changes_between_members_as_percent_of_their_mean_size": 0.8}, "RPBE against r2SCAN": {"on_each_member's_sign": {"agree": 4, "disagree": 0}, "on_each_pair's_order": {"agree": 6, "disagree": 0}, "mean_difference": -0.782, "mean_absolute_difference_as_percent_of_the_mean_size": 17.4, "mean_absolute_difference_in_changes_between_members_as_percent_of_their_mean_size": 11.7}, "r2SCAN+rVV10 against r2SCAN": {"on_each_member's_sign": {"agree": 4, "disagree": 0}, "on_each_pair's_order": {"agree": 6, "disagree": 0}, "mean_difference": 0.485, "mean_absolute_difference_as_percent_of_the_mean_size": 10.8, "mean_absolute_difference_in_changes_between_members_as_percent_of_their_mean_size": 1.6}}}, {"quantity": "the peak of the rigid traction, in GPa", "methods_and_checks": ["The work of separation is the energy to part the crystal at a cut, per unit area, and so is the sum of the two new faces' energies. The rigid one moves the two sides apart with no atom relaxed, and the traction is its slope with the opening. r²SCAN relaxed a member in VASP 6.6.1 (a patched build), and any other functional is a single point on its structures, strained to its own lattice but for HSE06 and r²SCAN+rVV10. The main method missed its check against published measurements, most of them taken from abstracts or at second hand: Griffith's toughness was off by 64% (1.3 MPa√m) at the median of 12 measured planes of metallic crystals, and too low in 9, as plastic flow adds to the real one, and the order was right in 60% of the pairs whose measurements differ by over 30%. The plane of lowest toughness was one that is seen to cleave most readily in 36 of 47 crystals."], "members": [{"member": "(1 0 0)", "r2SCAN": 25.7, "PBEsol": 25.9, "RPBE": 22.0, "r2SCAN+rVV10": 26.6}, {"member": "(1 1 0)", "r2SCAN": 28.2, "PBEsol": 28.4, "RPBE": 23.9, "r2SCAN+rVV10": 29.3}, {"member": "(1 1 1)", "r2SCAN": 28.8, "PBEsol": 28.6, "RPBE": 24.1, "r2SCAN+rVV10": 29.8}, {"member": "(2 1 1)", "r2SCAN": 29.1, "PBEsol": 28.9, "RPBE": 24.4, "r2SCAN+rVV10": 30.0}], "agreement": {"margin": 0.3, "all methods": {"on_each_member's_sign": {"agree": 4, "disagree": 0}, "on_each_pair's_order": {"agree": 4, "disagree": 0, "too_close_to_tell": 2}}, "PBEsol against r2SCAN": {"on_each_member's_sign": {"agree": 4, "disagree": 0}, "on_each_pair's_order": {"agree": 4, "disagree": 0, "too_close_to_tell": 2}, "mean_difference": 0.0, "mean_absolute_difference_as_percent_of_the_mean_size": 0.7, "mean_absolute_difference_in_changes_between_members_as_percent_of_their_mean_size": 14.8}, "RPBE against r2SCAN": {"on_each_member's_sign": {"agree": 4, "disagree": 0}, "on_each_pair's_order": {"agree": 4, "disagree": 0, "too_close_to_tell": 2}, "mean_difference": -4.35, "mean_absolute_difference_as_percent_of_the_mean_size": 15.6, "mean_absolute_difference_in_changes_between_members_as_percent_of_their_mean_size": 31.5}, "r2SCAN+rVV10 against r2SCAN": {"on_each_member's_sign": {"agree": 4, "disagree": 0}, "on_each_pair's_order": {"agree": 5, "disagree": 0, "too_close_to_tell": 1}, "mean_difference": 0.975, "mean_absolute_difference_as_percent_of_the_mean_size": 3.5, "mean_absolute_difference_in_changes_between_members_as_percent_of_their_mean_size": 6.5}}}, {"quantity": "Griffith's toughness at its least, in MPa√m", "methods_and_checks": ["The work of separation is the energy to part the crystal at a cut, per unit area, and so is the sum of the two new faces' energies. The rigid one moves the two sides apart with no atom relaxed, and the traction is its slope with the opening. r²SCAN relaxed a member in VASP 6.6.1 (a patched build), and any other functional is a single point on its structures, strained to its own lattice but for HSE06 and r²SCAN+rVV10. The main method missed its check against published measurements, most of them taken from abstracts or at second hand: Griffith's toughness was off by 64% (1.3 MPa√m) at the median of 12 measured planes of metallic crystals, and too low in 9, as plastic flow adds to the real one, and the order was right in 60% of the pairs whose measurements differ by over 30%. The plane of lowest toughness was one that is seen to cleave most readily in 36 of 47 crystals."], "members": [{"member": "(1 0 0)", "r2SCAN": 0.91}, {"member": "(1 1 0)", "r2SCAN": 0.88}, {"member": "(1 1 1)", "r2SCAN": 1.03}, {"member": "(2 1 1)", "r2SCAN": 0.98}]}]}